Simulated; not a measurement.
{"formula": "La3Zn3Ge2SbO14", "space_group": "P321", "property": "refractive index and optical absorption", "method": {"name": "r²SCAN by independent particles, moved to HSE06's gap, without excitons, local fields, phonons or spin–orbit coupling", "program": "dft", "known_error": "In our tests on 54 crystals with direct gaps over 1.2 eV, it missed the refractive index measured below the gap by 3% on average, while Abbe numbers were about a quarter too high, and absorption near the edge was often only half the measured."}, "notes": ["If p, d or f levels of Sb form a band edge, spin–orbit coupling mixes them, which can brighten a weak or forbidden transition, though not one that parity forbids, and can shrink the spread between polarisations. r²SCAN misplaces the f levels of La, so the transitions from or to them are unreliable.", "The remaining notes are on the crystal's structure and ground state.", "The gap in r²SCAN is typically 20 to 30% too narrow, by our tests."], "values": {"refractive_index_at_long_wavelengths": 1.87, "electronic_permittivity": 3.51, "refractive_index_at_589_nm": 1.9, "refractive_index_at_589_nm_by_polarisation": {"across c": 1.9, "along c": 1.91}, "birefringence_at_long_wavelengths": 0.014, "birefringence_at_589_nm": 0.014, "abbe_number": 44, "onset_of_direct_absorption_at_1_per_μm_eV": 5.08, "onset_above_band_gap_eV": 0.31, "onset_of_direct_absorption_at_10_per_μm_eV": 6.04, "direct_absorption_at_589_nm_per_μm": 0, "efficiency_of_an_ideal_solar_cell_0.5_μm_thick_by_direct_absorption_percent": 0.0}, "structure": {"cell": {"a": 8.328, "c": 5.238}, "sites": [["La", "3e", 0.4213, 0, 0], ["Zn", "3f", 0.7633, 0, 0.5], ["Ge", "2d", "1/3", "2/3", 0.5502], ["Sb", "1a", 0, 0, 0], ["O", "2d", "1/3", "2/3", 0.2169], ["O", "6g", 0.0837, 0.2238, 0.2192], ["O", "6g", 0.1516, 0.6811, 0.6994]], "relaxed_in": "r²SCAN", "starting_structure": "a measured one from the Crystallography Open Database"}, "ground_state": {"method": "r²SCAN", "program": "dft", "energy_above_hull_meV_per_atom": 3, "magnetic_order": "none"}, "notes_on_the_results": {"notes": ["Every transition is moved up by 1.18 eV, which makes the least direct gap 4.84 eV, as in HSE06. The band gap in HSE06 is 4.77 eV, and without phonons nothing is absorbed between the two.", "The transition across r²SCAN's least direct gap, at Γ, is weak: its Kane energy 2|p|²/m is 0.30 eV, as a mean over polarisations (0.45 across c and 0.00 along c). That is summed over the 2 transitions within about 0.03 eV of the lowest. The first transition at that point whose mean Kane energy is 1 eV or more lies 0.26 eV higher.", "Some polarisation reaches 1 per μm at 5.05 eV, and at 5.32 eV all of them do, a spread of 0.27 eV. By axis, it is first reached at 5.05 eV across c and 5.32 eV along c.", "Up to 12 eV, the mean ε₂, smoothed, has peaks of 4.3 at 9.3 eV and 4.0 at 11.0 eV.", "The onsets share the error of HSE06's gap. In our tests on crystals other than halides to which it gave 4 to 6 eV, HSE06 missed 14 measured band gaps by 0.4 eV on average, nearly always too narrow, and 28 edges of absorption by as much, either way.", "The remaining notes are on the crystal's structure and ground state.", "The crystal's relaxation began in space group C2 with 23 atoms in the primitive cell, and ended within 0.03 Å of the higher symmetry of space group P321."]}, "run_times": {"this_property": ["HSE06 single point with band energies (23 atoms, 32 k-points, bands at 3 k-points): 63 s on 16 vCPUs (AMD EPYC).", "r²SCAN single point with independent-particle optics, 2 runs (23 atoms, 48 k-points): 40 s (1 k-point for the optics, 76 empty bands) and 13 min (104 empty bands) on 4 vCPUs (AMD EPYC).", "Together these used 70 vCPU-minutes."]}}